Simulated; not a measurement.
{"formula": "La2FePdO6", "space_group": "C2/m", "property": "band gap and magnetic moments under pressure", "method": {"name": "r²SCAN+U (U = 2.5 eV on Fe), from cells of slightly less and more volume with the shape and atoms relaxed, at 0 K", "program": "dft", "known_error": "In our tests of r²SCAN on nine mostly stiff crystals without moments, the gap's dE/d ln V was on average 1.0 eV from the measured one and its dE/dP 7 meV per GPa, though a soft crystal's error per GPa can be many times that, and those tests say nothing of a magnet's slopes."}, "notes": ["The remaining notes are on the crystal's structure and ground state.", "r²SCAN+U can choose the wrong magnetic order, or give one to a crystal that really has none."], "caution": "The crystal's structure or ground state is in some doubt; see the notes after the results.", "structure": {"cell": {"a": 9.901, "b": 5.506, "c": 5.599, "beta": 123.96}, "sites": [["La", "4i", 0.248, 0, 0.7357], ["Fe", "2a", 0, 0, 0], ["Pd", "2d", 0, 0.5, 0.5], ["O", "4i", 0.2325, 0, 0.1404], ["O", "8j", 0.0565, 0.249, 0.3048]], "relaxed_in": "r²SCAN+U (U = 2.5 eV on Fe)", "starting_structure": "a calculated one from the Alexandria database"}, "values": {"gap_slope_with_pressure_meV_per_GPa": -31.2, "gap_slope_with_log_volume_eV": 4.91, "least_direct_gap_slope_with_log_volume_eV": 4.71, "log_moment_slope_with_log_volume": 0.23, "hydrostatic_bulk_modulus_GPa": 158}, "ground_state": {"method": "r²SCAN+U", "program": "dft", "energy_above_hull_meV_per_atom": 51, "band_gap_eV": 0.31, "magnetic_order": "ferrimagnetic"}, "notes_on_the_results": {"notes": ["With 1% less and more volume (steps of 0.01 in ln V), and the shape and atoms relaxed, in the same magnetic order, the pressure changes by +1.62 and −1.53 GPa, which is a bulk modulus of 158 GPa. Each 1% of volume changes a by 0.37%, b by 0.33% and c by 0.17%, and the angles too.", "The r²SCAN+U gap changes by −49 meV when squeezed and by +49 meV when stretched, so dE/d ln V is 4.91 eV and dE/dP is −31.2 meV per GPa.", "The least direct gap changes by −47 meV when squeezed and by +47 meV when stretched, so its dE/d ln V is 4.71 eV and its dE/dP is −29.9 meV per GPa.", "The integral of the spin density's size, which is 0.53 μB per atom, changes by −0.24% when squeezed and by +0.23% when stretched, so d ln m/d ln V is 0.23. The net moment doesn't change.", "The remaining notes are on the crystal's structure and ground state.", "The crystal's relaxation began in space group R-3 with 10 atoms in the primitive cell, and didn't keep that symmetry.", "The crystal has moments on Pd, which has no U, and in our tests on such compounds the gap in r²SCAN+U was typically a third of HSE06's."]}, "run_times": {"this_property": ["r²SCAN+U relaxation in a fixed cell, 11 runs (20 atoms, 150 k-points, spin-polarised): from 28 s (2 steps) to 2.3 min (5 steps) on 16 vCPUs, summing to 14 min.", "r²SCAN+U single point, 3 runs (10 atoms, 7×7×7 k-mesh, spin-polarised): 18 to 20 s each on 16 vCPUs (Intel Xeon), summing to 56 s.", "r²SCAN+U single point with band energies, 3 runs (10 atoms, 7×7×7 k-mesh, bands at 128 k-points, spin-polarised): 12 to 23 s each on 16 vCPUs, summing to 57 s.", "Together these used 4.2 vCPU-hours."]}}